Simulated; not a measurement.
{"reaction": "[Cr(C₅H₇O₂)(H₂O)₄]²⁺ ⇌ [Cr(C₅H₇O₂)(OH)(H₂O)₃]⁺ + H⁺", "what": "Loss of a proton from Cr(III) with 1 × acetylacetonate, at a net charge of +2", "ligand": {"name": "acetylacetonate", "as_a_neutral_molecule": "C₅H₈O₂", "SMILES_without_its_movable_protons,_and_with_its_donors_numbered": "CC(=[O:1])[CH-:3]C(C)=[O:2]"}, "about": "An equilibrium in water at 25 °C and infinite dilution, of the sort that decides what wet etches, cleans and polishes dissolve and keep in solution. A complex here has one central atom, and is given in its lowest form found, with whatever number of bound waters that has. Ions and ligands are crossed to fill series, so many of these species would really precipitate, polymerise or react further, or form too slowly to be seen, and none of that is considered.", "series": ["Loss of a proton from M(III) with 1 × acetylacetonate, at a net charge of +2", "Loss of a proton from Cr(III) with 1 × L, at a net charge of +2", "Loss of a proton from Cr(III) with n × acetylacetonate, at a net charge of +3 − n", "Loss of a proton from Cr(III) with 1 × acetylacetonate, at a net charge of q"], "method": {"solvent": "There are two models of the water, both inside a continuum. The fuller one gives each solute 12 explicit outer waters, beyond any that are bound to its centre. The other has no outer waters. The continuum has no hydrogen bonds, and hydrates small or highly charged ions too weakly, so without outer waters a reaction that neutralises charge is often too favourable by many powers of ten.", "structures": "The learned potential OrbMol-v2, with a cheap continuum and corrections from DFT, searched the number of bound waters, the donors, the protons' places, the shape and the conformation. The lowest forms were then relaxed in B3LYP-D4 by PySCF, in C-PCM water with SMD's radii, with def2-SVP on H to F, def2-TZVP on heavier atoms (less the main groups' f functions), and diffuse functions on N, chalcogens and halogens. They were ranked by their free energy in ωB97M-V, the main method, less 8 kJ/mol for each bound water, which is our estimate of its gain from outer waters. The lowest was given outer waters, as were any close second and any likely form with one or two more bound waters, which may last only among outer ones. The lowest of those was then taken, by that method and the potential's vibrations, or by DFT's own where those were in doubt. It's used in every method. The model with no outer waters uses the form from which that cluster was begun, which needn't be its own lowest. Except under its clusters, a species is described below as it is with no outer waters.", "outer_waters": "The learned potential searched about 250 arrangements of the outer waters on that form, and B3LYP-D4 relaxed the whole of the likeliest cluster in which the solute keeps its protons and ligands. Its vibrations are from one-sided differences of DFT's forces, less the potential's estimate of their anharmonic error. A solute X has the chemical potential of X(H₂O)₁₂, less that of (H₂O)₁₂ at a twelfth of the liquid's concentration. One minimum so stands for the liquid's many arrangements. Bound waters may come off as it relaxes, which leaves more than 12 outer ones, and those further ones are subtracted at water's own chemical potential. The solute's conformation isn't searched again among the waters, so it may keep an inner hydrogen bond that they would really open. A free ligand, or an ion with only water's ligands, usually has the mean of two or three independent searches. Any CCSD(T) value with outer waters is ωB97M-V's, plus what CCSD(T) changes in the reaction without them, in which each proton is for this counted as H₃O⁺ less H₂O. There is none if a species has another form among the waters.", "free_energies": "All methods share the terms for nuclear motion: a rigid rotor with B3LYP-D4's unscaled harmonic vibrations, from differences of its forces, with Grimme's free-rotor entropy for modes under about 100 cm⁻¹. Small imaginary wavenumbers, which waters' nearly free turns often give, count as real. The terms include the spin's multiplicity and the symmetry number, which for a complex and its clusters is that of its donors on the nearest ideal polyhedron, halved if it's chiral and its ligand isn't. A linear complex has the whole molecule's, if that is larger. Other forms, conformers and orbital degeneracy aren't counted. Solutes are at 1 mol/L, and water is the pure liquid.", "energies": "Final energies are single points by PySCF, in the def2-TZVPD basis with density fitting, in SMD's continuum of water at 25 °C, with SMD18's radii for Br and I and at least 2 Å for each metal. Elements past Kr have def2's scalar-relativistic core potentials, and there is no other relativity, no spin–orbit coupling and no counterpoise correction. The second continuum is C-PCM, with 1.2 times the van der Waals radii (1.32 Å for H, and at least 2.4 Å for metals) and no surface tensions. The values in a vacuum are on the same structures. There most ions with two or more negative charges don't bind their last electrons, which only the basis holds in. Open shells are unrestricted. Several fillings of the centre's open shell were tried where its levels lie close.", "water": "With outer waters, a water molecule's chemical potential is the step from (H₂O)₁₂ to (H₂O)₁₃, by the means of about 16 searches of each. Without them, it's that of one molecule in the continuum, at 55.34 mol/L.", "protons": "With outer waters, the proton's chemical potential is calculated, as the step from (H₂O)₁₂ to H⁺(H₂O)₁₂. Without them it isn't calculated: its hydration free energy is −1112.5 kJ/mol, which Tissandier and colleagues derived from measurements (as given by Kelly, Cramer and Truhlar, J. Phys. Chem. B 111, 408).", "properties": "Charges, spins and Wiberg's bond orders are of ωB97M-V's orbitals in SMD, in intrinsic atomic orbitals that are built on the free atoms' Hartree–Fock orbitals. The frontier levels are that calculation's too, where the lowest empty one is often a diffuse state, and the dipole is about the centre of mass.", "tests": "Of 464 species that were searched again with twice the starts, 13 came out over 14 kJ/mol lower with outer waters, which is 2.5 powers of ten in a constant, and 13 as much higher. The largest fall was 25 kJ/mol. Of 925 searches of outer waters on ions that had several, 1 ended over 25 kJ/mol above their middle one, or the lower of two. Such a stray is left out, but wouldn't be noticed in a complex with a ligand, which nearly always has only one. In 189 reactions with no outer waters, ωB97M-V/def2-QZVPPD was 2.9 kJ/mol from the main method on average (4.2% of their free energies' mean size). In 189 reactions with no outer waters, ωB97M-V by Psi4 was 0.9 kJ/mol from the main method on average (1.3% of their free energies' mean size).", "runs": "The runs below include those on rival forms, whose warnings needn't apply to the forms that are used."}, "results": [{"model": "with 12 outer waters", "equation": "[Cr(C₅H₇O₂)(H₂O)₄]²⁺ ⇌ [Cr(C₅H₇O₂)(OH)(H₂O)₃]⁺ + H⁺", "known_error": "Against 183 pKa values of complexes and oxoacids that were measured, or follow from measured constants, ωB97M-V's values with 12 outer waters were 1.6 powers of ten off on average (26% of their mean size), with a mean error of −0.3. The other methods' average misses were: PBE0-D3(BJ) 2.2, r²SCAN-D4 2.6, CCSD(T) 2.1 (on 81). Between like-charged cases that differ only in the ion or the ligand, the 1548 changes were off by 55% of their measured mean size, and 90% of the 1221 of a power of ten or more had the right sign. Within one oxidation state, the 563 changes were off by 80% of their measured mean size, and 85% of the 362 of a power of ten or more had the right sign. The check of ωB97M-V, whose marks were 2 powers of ten, 50% and 85%, was missed. For the 27 with this case's charges, the mean error was −0.4, with a standard deviation of 1.6. For the 7 with this ion, the mean error was −0.6, with a standard deviation of 1.5. Too few have this ligand to give an error for those.", "scatter": "Independent searches of one solute's outer waters scatter by about 6 kJ/mol, which here is a standard deviation of about 1.4 in the value.", "pKa": {"ωB97M-V": 3.9, "PBE0-D3(BJ)": 3.2, "r²SCAN-D4": 2.1}, "agreement": "The 3 methods agree in sign, and span 1.8, or 46% of ωB97M-V's value. They share the structures and the model of the water, whose errors aren't in that spread."}, {"model": "with no outer waters", "equation": "[Cr(C₅H₇O₂)(H₂O)₄]²⁺ ⇌ [Cr(C₅H₇O₂)(OH)(H₂O)₃]⁺ + H⁺", "known_error": "Against 184 pKa values of complexes and oxoacids that were measured, or follow from measured constants, ωB97M-V's values with no outer waters were 3.7 powers of ten off on average (61% of their mean size), with a mean error of −1.6. The other methods' average misses were: PBE0-D3(BJ) 3.7, r²SCAN-D4 3.6, LC-ωPBE-D3(BJ) 3.8, CCSD(T) 4.3 (on 98). Between like-charged cases that differ only in the ion or the ligand, the 1583 changes were off by 91% of their measured mean size, and 87% of the 1256 of a power of ten or more had the right sign. Within one oxidation state, the 564 changes were off by 118% of their measured mean size, and 85% of the 363 of a power of ten or more had the right sign. The check of ωB97M-V, whose marks were 2 powers of ten, 50% and 85%, was missed. For the 27 with this case's charges, the mean error was −3.1, with a standard deviation of 2.6. For the 7 with this ion, the mean error was −4.5, with a standard deviation of 3.0. Too few have this ligand to give an error for those.", "pKa": {"ωB97M-V": -0.7, "PBE0-D3(BJ)": 1.9, "r²SCAN-D4": 0.2, "LC-ωPBE-D3(BJ)": 2.0}, "agreement": "The 4 methods differ in sign, and span 2.7. They share the structures and the model of the water, whose errors aren't in that spread.", "in_another_continuum": {"ωB97M-V in C-PCM": -4.4}}], "free_energy's_parts_kJ_per_mol": {"ωB97M-V energy in a vacuum": 607.9, "ωB97M-V SMD solvation": 556.0, "the protons' cited hydration": -1112.5, "B3LYP-D4 nuclear motion, with spin and symmetry": -55.5, "total with no outer waters": -4.2, "ωB97M-V change to the model with outer waters": 26.3, "total with 12 outer waters": 22.2}, "species": [{"species": "[Cr(C₅H₇O₂)(H₂O)₄]²⁺", "spin": "quartet", "spins_tried": ["quartet"], "ωB97M-V_⟨S²⟩": 3.767, "coordination_number": 6, "shape": "octahedral", "opposite_each_other": ["H₂O and H₂O", "H₂O and carbonyl O of C₅H₇O₂", "H₂O and carbonyl O of C₅H₇O₂"], "bonds_to_the_centre": [{"donor": "carbonyl O of C₅H₇O₂", "B3LYP-D4_lengths_Å": [1.905, 1.911], "ωB97M-V_bond_orders": [0.5, 0.49]}, {"donor": "H₂O", "B3LYP-D4_lengths_Å": [2.019, 2.023, 2.041, 2.051], "ωB97M-V_bond_orders": [0.34, 0.33, 0.29, 0.29]}], "ωB97M-V_charges_e": {"Cr": 1.56, "C₅H₇O₂": -0.34, "H₂O, on average": 0.19}, "ωB97M-V_spin_on_the_centre": 2.93, "most_positive_proton": {"on": "O", "ωB97M-V_charge_e": 0.45, "B3LYP-D4_bond_length_Å": 0.974}, "ωB97M-V_levels_eV": {"highest filled": -9.369, "lowest empty": -0.347}, "ωB97M-V_dipole_D": 9.54, "ωB97M-V_SMD_solvation_energy_kJ_per_mol": -847.0, "B3LYP-D4_zero_point_energy_kJ_per_mol": 561.5, "symmetry_number": 2, "searched": {"relaxations by the learned potential": 440, "constitutions ranked by DFT": 26, "forms that DFT began to relax": 5}, "B3LYP-D4_harmonic_wavenumbers_cm⁻¹": "52 69 82 85 96 115 126 152 159 164 167 176 178 180 193 223 250 263 296 309 382 392 414 432 434 454 485 486 495 529 569 623 675 696 698 708 724 751 819 965 970 1025 1030 1036 1049 1212 1310 1344 1356 1364 1416 1416 1432 1434 1559 1573 1584 1586 1589 1592 3038 3038 3113 3114 3168 3168 3237 3714 3718 3724 3726 3786 3791 3798 3801", "B3LYP-D4_atoms_Å": "Cr 0.000 0.000 0.000; C -1.387 1.455 -3.706; C -1.415 0.688 -2.421; O -0.359 0.811 -1.687; C -2.520 -0.099 -2.074; C -2.613 -0.852 -0.894; C -3.832 -1.667 -0.594; O -1.685 -0.903 -0.001; H -2.309 1.324 -4.284; H -1.233 2.524 -3.485; H -0.522 1.121 -4.304; H -3.361 -0.129 -2.764; H -4.270 -1.320 0.357; H -4.580 -1.596 -1.392; H -3.537 -2.719 -0.450; O -0.820 1.593 0.940; O 0.390 -0.826 1.825; O 1.833 0.909 0.144; O 0.921 -1.536 -0.931; H -0.468 1.821 1.818; H -0.862 2.422 0.431; H -0.098 -1.632 2.071; H 1.319 -0.970 2.075; H 1.840 1.882 0.130; H 2.509 0.621 -0.494; H 0.947 -2.383 -0.451; H 0.603 -1.738 -1.829", "its_clusters_with_outer_waters": [{"hydrogen_bonds_given_to_the_outer_waters": 8, "hydrogen_bonds_taken_from_them": 2, "ωB97M-V_charge_on_them_e": 0.62, "B3LYP-D4_bonds_to_the_centre_Å": {"carbonyl O of C₅H₇O₂": [1.937, 1.947], "H₂O": [1.99, 1.99, 2.029, 2.037]}, "ωB97M-V_chemical_potential_less_that_with_no_outer_waters_kJ_per_mol": -57.3}], "the_first_cluster's_B3LYP-D4_atoms_Å": "Cr 0.000 0.000 0.000; C -1.330 1.705 -3.666; C -1.417 1.048 -2.322; O -0.285 0.813 -1.746; C -2.662 0.715 -1.774; C -2.853 0.053 -0.547; C -4.234 -0.281 -0.070; O -1.899 -0.308 0.231; H -2.319 1.960 -4.065; H -0.709 2.611 -3.592; H -0.822 1.020 -4.365; H -3.549 0.970 -2.351; H -4.404 0.209 0.903; H -5.007 0.035 -0.780; H -4.304 -1.368 0.098; O -0.243 1.832 0.855; O 0.314 -0.866 1.807; O 1.952 0.379 -0.077; O 0.228 -1.778 -0.865; H -0.449 1.763 1.830; H 0.558 2.407 0.775; H -0.263 -1.677 1.985; H 1.260 -1.126 1.973; H 2.183 1.343 -0.052; H 2.596 -0.080 -0.683; H 0.873 -2.401 -0.410; H 0.472 -1.798 -1.831; O 2.190 2.984 0.417; H 2.386 3.666 -0.242; H 2.989 2.913 1.007; O -1.246 -2.918 2.259; H -2.037 -2.776 1.717; H -0.820 -3.737 1.893; O 4.375 2.454 1.889; H 4.206 2.371 2.840; H 4.570 1.537 1.581; O 0.123 -5.066 1.300; H -0.332 -5.561 0.602; H 0.844 -4.572 0.840; O -0.736 1.203 3.397; H -0.160 1.592 4.073; H -0.307 0.358 3.145; O 1.994 0.616 -3.377; H 1.953 1.214 -4.138; H 1.238 0.861 -2.798; O 3.855 -0.564 -1.657; H 3.444 -0.098 -2.416; H 3.765 -1.525 -1.861; O 4.854 -0.118 0.943; H 5.768 -0.423 1.058; H 4.658 -0.218 -0.014; O 3.268 -3.196 -2.211; H 3.813 -3.799 -2.738; H 2.506 -2.934 -2.781; O 2.889 -1.652 2.128; H 3.200 -1.998 2.977; H 3.624 -1.094 1.769; O 1.115 -1.965 -3.386; H 0.518 -2.213 -4.108; H 1.436 -1.051 -3.587; O 1.997 -3.401 0.214; H 2.447 -2.844 0.894; H 2.594 -3.459 -0.566"}, {"species": "[Cr(C₅H₇O₂)(OH)(H₂O)₃]⁺", "spin": "quartet", "spins_tried": ["quartet"], "ωB97M-V_⟨S²⟩": 3.769, "coordination_number": 6, "shape": "octahedral", "opposite_each_other": ["H₂O and OH", "H₂O and carbonyl O of C₅H₇O₂", "H₂O and carbonyl O of C₅H₇O₂"], "bonds_to_the_centre": [{"donor": "carbonyl O of C₅H₇O₂", "B3LYP-D4_lengths_Å": [1.931, 1.933], "ωB97M-V_bond_orders": [0.45, 0.45]}, {"donor": "OH", "B3LYP-D4_lengths_Å": [1.875], "ωB97M-V_bond_orders": [0.66]}, {"donor": "H₂O", "B3LYP-D4_lengths_Å": [2.074, 2.077, 2.11], "ωB97M-V_bond_orders": [0.27, 0.27, 0.23]}], "ωB97M-V_charges_e": {"Cr": 1.51, "C₅H₇O₂": -0.41, "H₂O, on average": 0.16, "OH": -0.57}, "ωB97M-V_spin_on_the_centre": 2.91, "most_positive_proton": {"on": "O", "ωB97M-V_charge_e": 0.442, "B3LYP-D4_bond_length_Å": 0.972}, "ωB97M-V_levels_eV": {"highest filled": -9.1, "lowest empty": 0.149}, "ωB97M-V_dipole_D": 6.84, "ωB97M-V_SMD_solvation_energy_kJ_per_mol": -291.0, "B3LYP-D4_zero_point_energy_kJ_per_mol": 526.2, "symmetry_number": 1, "searched": {"relaxations by the learned potential": 220, "constitutions ranked by DFT": 13, "forms that DFT began to relax": 10}, "B3LYP-D4_harmonic_wavenumbers_cm⁻¹": "46 64 99 99 112 115 123 129 143 151 167 171 176 188 201 236 250 258 285 299 340 376 389 428 464 473 475 485 571 577 613 635 655 658 678 691 782 817 963 968 1026 1031 1037 1048 1214 1306 1352 1359 1374 1420 1420 1434 1440 1557 1571 1582 1582 1585 3037 3037 3112 3112 3164 3164 3230 3733 3736 3738 3791 3807 3812 3813", "B3LYP-D4_atoms_Å": "Cr 0.000 0.000 0.000; C -2.341 -2.082 -2.860; C -1.957 -1.502 -1.532; O -0.855 -0.840 -1.517; C -2.779 -1.685 -0.407; C -2.519 -1.153 0.865; C -3.474 -1.383 1.997; O -1.482 -0.447 1.155; H -1.532 -2.742 -3.214; H -2.437 -1.266 -3.595; H -3.281 -2.644 -2.811; H -3.690 -2.267 -0.536; H -4.336 -1.991 1.695; H -3.824 -0.410 2.379; H -2.941 -1.882 2.823; O -0.976 1.820 -0.432; O 1.008 -1.507 0.477; O 1.490 0.666 -1.284; O 0.956 1.073 1.495; H -1.946 1.789 -0.376; H -0.773 2.213 -1.298; H 0.458 -2.254 0.757; H 1.730 0.043 -1.991; H 2.326 0.927 -0.861; H 1.231 0.545 2.263; H 0.484 1.847 1.849", "its_clusters_with_outer_waters": [{"hydrogen_bonds_given_to_the_outer_waters": 7, "hydrogen_bonds_taken_from_them": 5, "ωB97M-V_charge_on_them_e": 0.22, "B3LYP-D4_bonds_to_the_centre_Å": {"carbonyl O of C₅H₇O₂": [1.958, 1.961], "OH": [1.92], "H₂O": [2.031, 2.038, 2.062]}, "ωB97M-V_chemical_potential_less_that_with_no_outer_waters_kJ_per_mol": -38.0}], "the_first_cluster's_B3LYP-D4_atoms_Å": "Cr 0.000 0.000 0.000; C -1.531 -2.795 -2.840; C -1.484 -1.945 -1.605; O -0.477 -1.148 -1.517; C -2.505 -2.034 -0.648; C -2.587 -1.261 0.521; C -3.761 -1.412 1.441; O -1.698 -0.406 0.887; H -0.582 -3.344 -2.938; H -1.622 -2.143 -3.724; H -2.371 -3.500 -2.822; H -3.314 -2.736 -0.841; H -4.547 -2.041 1.006; H -4.166 -0.418 1.686; H -3.418 -1.866 2.385; O -0.967 1.520 -1.003; O 0.888 -1.448 0.897; O 1.748 0.517 -0.898; O 0.373 1.343 1.487; H -1.311 2.236 -0.414; H -0.490 1.938 -1.773; H 0.303 -1.980 1.477; H 2.128 -0.134 -1.549; H 2.503 0.734 -0.290; H 0.626 0.982 2.382; H 1.039 2.063 1.314; O 2.955 -0.909 2.392; H 2.176 -1.175 1.799; H 3.438 -1.723 2.598; O 1.941 -3.175 -0.840; H 2.618 -3.675 -0.361; H 1.545 -2.548 -0.164; O -0.632 -2.967 2.761; H -0.005 -3.406 3.354; H -0.911 -2.151 3.243; O 0.640 -0.189 -3.920; H 0.149 -0.534 -3.143; H 1.544 -0.513 -3.738; O -1.368 -0.476 3.728; H -1.536 -0.249 2.791; H -0.490 -0.081 3.916; O 0.267 2.419 -3.197; H 1.117 2.842 -3.001; H 0.498 1.514 -3.532; O 2.337 3.066 4.163; H 1.750 3.727 4.560; H 2.331 3.261 3.199; O 3.822 1.027 0.760; H 4.717 0.916 0.406; H 3.672 0.290 1.411; O 1.219 0.562 3.911; H 1.625 1.437 4.124; H 1.947 -0.003 3.560; O 2.312 3.174 1.380; H 3.020 2.539 1.112; H 2.362 3.922 0.766; O -1.838 3.068 1.052; H -1.582 4.000 1.126; H -1.136 2.573 1.520; O 2.840 -1.307 -2.554; H 3.808 -1.270 -2.566; H 2.599 -2.083 -1.976"}], "run_times": ["a search by a learned potential (OrbMol-v2, with a cheap continuum), with single points and forces by B3LYP-D4 in C-PCM water in PySCF, 3 runs (29 to 30 atoms): 678 to 893 s each on 16 vCPUs (AMD EPYC).", "relaxation of the likeliest forms by B3LYP-D4 in C-PCM water, in PySCF, 2 runs (27 to 29 atoms): 1,085 to 2,166 s each on 16 vCPUs (AMD EPYC).", "a search by a learned potential (OrbMol-v2, with a cheap continuum), with single points by B3LYP-D4 in C-PCM water in PySCF (3 atoms): 18 s on 8 vCPUs (AMD EPYC).", "relaxation of the likeliest forms by B3LYP-D4 in C-PCM water, in PySCF (3 atoms): 17 s on 4 vCPUs (AMD EPYC).", "vibrations by B3LYP-D4 in C-PCM water, in PySCF (3 atoms): 5 s on 4 vCPUs (AMD EPYC).", "def2-TZVPD single points in PySCF, in four functionals in SMD water, and in ωB97M-V also in C-PCM and a vacuum, 9 runs (3 to 27 atoms): 11 to 1,900 s each on 4 vCPUs (AMD EPYC).", "vibrations by B3LYP-D4 in C-PCM water, in PySCF, 2 runs (26 to 27 atoms): 1,089 to 1,394 s each on 16 vCPUs (AMD EPYC).", "a search of outer waters by a learned potential (OrbMol-v2, with a cheap continuum), 2 runs (62 to 63 atoms): 1,423 to 1,444 s each on 32 vCPUs (AMD EPYC).", "relaxation with outer waters by B3LYP-D4 in C-PCM water, in PySCF, 2 runs (62 to 63 atoms): 983 to 1,416 s each on 32 vCPUs (AMD EPYC, Intel Xeon).", "vibrations with outer waters by B3LYP-D4 in C-PCM water, in PySCF, 10 runs (62 to 63 atoms): 1,902 to 3,652 s each on 32 vCPUs (AMD EPYC, Intel Xeon).", "def2-TZVPD single points in PySCF, in three functionals in SMD water, 2 runs (62 to 63 atoms): 1,567 to 1,930 s each on 32 vCPUs (AMD EPYC)."]}